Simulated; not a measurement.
{"formula": "NdDy3S6", "space_group": "P2_1/m", "property": "refractive index and optical absorption", "method": {"name": "r²SCAN by independent particles, moved to HSE06's gap, without excitons, local fields, phonons or spin–orbit coupling", "program": "our DFT code", "known_error": "We have no test with 4f electrons held in the core, and in our tests on 54 other crystals with direct gaps over 1.2 eV, it missed the refractive index measured below the gap by 3% on average."}, "notes": ["The 4f electrons of Nd and Dy are held in the core, so every transition from or to them is missing, and the real crystal can absorb light below these onsets.", "The onsets share the error of HSE06's gap. In our tests on six semiconductors with 4f electrons in the core, HSE06's gap was narrower than the measured one, mostly an edge of absorption, by 0.35 eV on average and by up to 0.6.", "The remaining notes are on the crystal's structure and ground state.", "Nd and Dy are calculated as trivalent, with their 4f electrons held in the core, so those moments and levels are left out. Their PAW files are pslibrary's, regenerated with an added f projector that was set by agreement with VASP.", "The gap in r²SCAN is typically 20 to 30% too narrow, by our tests."], "caution": "Some of these results are doubtful; see the notes after them.", "values": {"refractive_index_at_long_wavelengths": 2.5, "electronic_permittivity": 6.26, "refractive_index_at_589_nm": 2.68, "refractive_index_at_589_nm_by_polarisation": {"at 5° from a": 2.65, "along b": 2.69, "nearly perpendicular to the ab plane": 2.69}, "birefringence_at_long_wavelengths": 0.027, "birefringence_at_589_nm": 0.039, "abbe_number": null, "onset_of_direct_absorption_at_1_per_μm_eV": 2.45, "onset_above_band_gap_eV": 0.64, "onset_of_direct_absorption_at_10_per_μm_eV": 3.76, "direct_absorption_at_589_nm_per_μm": 0.043, "efficiency_of_an_ideal_solar_cell_0.5_μm_thick_by_direct_absorption_percent": 10.3}, "structure": {"cell": {"a": 11.063, "b": 3.983, "c": 11.343, "beta": 108.72}, "sites": [["Nd", "2e", 0.0484, 0.25, 0.1941], ["Dy", "2e", 0.1614, 0.25, 0.5862], ["Dy", "2e", 0.4397, 0.25, 0.3323], ["Dy", "2e", 0.6805, 0.25, 0.0025], ["S", "2e", 0.1171, 0.25, 0.963], ["S", "2e", 0.3955, 0.25, 0.5594], ["S", "2e", 0.4777, 0.25, 0.1116], ["S", "2e", 0.7366, 0.25, 0.7729], ["S", "2e", 0.8043, 0.25, 0.2513], ["S", "2e", 0.918, 0.25, 0.5946]], "relaxed_in": "r²SCAN", "starting_structure": "a calculated one from the Alexandria database"}, "ground_state": {"method": "r²SCAN", "program": "our DFT code", "energy_above_hull_meV_per_atom": 0, "magnetic_order_without_4f_moments": "none"}, "notes_on_the_results": {"notes": ["Every transition is moved up by 0.47 eV, which makes the least direct gap 1.81 eV, as in HSE06. That is also its band gap.", "The transition across r²SCAN's least direct gap, at Γ, is forbidden or nearly so: its Kane energy 2|p|²/m is under 0.01 eV. The first transition at that point whose mean Kane energy is 1 eV or more lies 1.41 eV higher.", "Direct absorption that is under 1 per μm, but can still matter in a thick piece, begins at the least direct gap of 1.81 eV.", "Some polarisation reaches 1 per μm at 2.34 eV, and at 2.56 eV all of them do, a spread of 0.22 eV. The first polarisation lies at 22° from c and the last along b, 90° apart.", "Up to 9 eV, the mean ε₂, smoothed by 0.1 eV, has a peak of 9.2 at 5.6 eV.", "Light of 589 nm lies above the direct gap, so the index there is the real part of a complex one, which we haven't tested and which can change fast with the wavelength. The mean index rises by 0.1644 from 656 to 486 nm, for an Abbe number of 10.2, which doesn't count, since the crystal absorbs at or near those wavelengths.", "Sunlight (AM1.5G) offers 19.5 mA/cm² above the band gap of 1.81 eV, of which a film 500 nm thick on a mirror, with no reflection at its front, absorbs 7.5. With only the radiative loss of a perfect absorber with that gap, a film's efficiency would be 10.3%."]}, "run_times": {"this_property": ["Our DFT code, HSE06 single point with band energies (20 atoms, 36 k-points, bands at 3 k-points): 5.9 min on 32 vCPUs (Intel Xeon).", "Our DFT code, r²SCAN single point with independent-particle optics (20 atoms, 48 k-points, 208 bands, k·p interpolation between the k-points): 5.0 min on 4 vCPUs (Intel Xeon).", "Our DFT code, r²SCAN single point with independent-particle optics (20 atoms, 48 k-points, 1 k-point for the optics, 70 empty bands): 52 s on 4 vCPUs (Intel Xeon).", "Together these used 3.5 vCPU-hours."]}}